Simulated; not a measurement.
{"material": "A free film of polar orthorhombic (Pca2₁) ZrO2 with (100) faces, 6 layers of cations thick, at its crystal's own lattice, with 2 × (NH3 taken up) on each face of the cell", "series": ["A free film of polar orthorhombic (Pca2₁) ZrO2 with (100) faces, 6 layers of cations thick, at its crystal's own lattice, with both faces ended alike. What changes is the ending.", "A free film of a compound in the phase polar orthorhombic (Pca2₁) with (100) faces, 6 layers of cations thick, at its crystal's own lattice, with 2 × (NH3 taken up) on each face of the cell. What changes is the compound.", "A free film of ZrO2 with faces that come from the fluorite cube's {100}, 6 layers of cations thick, at its crystal's own lattice, with 2 × (NH3 taken up) on each face of the cell. What changes is the phase and its face.", "A free film of polar orthorhombic (Pca2₁) ZrO2 with (100) faces, 6 layers of cations thick, at its crystal's own lattice, with n × (NH3 taken up) on each face of the cell. What changes is the number n."], "method": "Plane-wave PAW DFT in VASP 6.6.1, with static nuclei and a 600 eV cutoff, on a neutral periodic film of Zr12O24H12N4 with 14 Å of vacuum and a dipole correction. It was cut from the crystal's r²SCAN+rVV10 structure (indexed on a cell of 5.273, 5.062 and 5.085 Å at 90.0°, 90.0° and 90.0°), with a face of 5.062 × 5.085 Å at 90.0°. Energies are on a 2×2 k-mesh that is shifted off Γ. Levels are on a 2×2 one with Γ, which can miss a band's edge, and so are HSE06's energies, as differences from r²SCAN+rVV10's. One-shot HSE06 is HSE06's energy and levels on r²SCAN+rVV10's orbitals, without self-consistency. There is no vibrational energy, substrate or electrode. The learned potential PET-MAD, with an electrostatic term of ours, relaxed 603 arrangements of a face on 1 cut of the crystal, with the inside held, and then 42 whole films. It also relaxed 2 starts made from the forms that like films take at another thickness or strain, in a smaller cell or in a like compound. With steps from PET-MAD, r²SCAN+rVV10 relaxed 3 structures, and this is the lowest that keeps the phase. The others ended +0.05 and +0.08 eV from it. No larger cell was searched, and no other phase unless this film or a like one fell into it. Every atom was free, with no symmetry. The other functionals' values are single points on that structure and on its crystal's. By our own marks, a film keeps its phase if at most a twentieth of its middle layers' bonds break, as few are new, and as vectors they lie within 0.35 Å of the crystal's on average. A bond that moves by over 1.2 Å counts as broken.", "known_errors": ["r²SCAN+rVV10's adsorption energies of water, with no vibrations, against 10 heats measured on oxides' powders: 39% off on average (our mark is 25%), and 10 are too large in size; the changes between them are 59% off (mark 50%), and 26 of 33 go the right way. This missed our marks.", "r²SCAN+rVV10's adsorption energies of water and ammonia, with no vibrations, against 6 from thermal desorption off single faces of TiO2 and MgO: 24% off on average (our mark is 25%), and 5 are too large in size; the changes between them are 40% off (mark 50%), and 6 of 6 go the right way. This met our marks.", "r²SCAN+rVV10's surface energies with water, against 7 measured on powders: 62% off on average (our mark is 25%), and 0 are too large in size; the changes between them are 92% off (mark 50%), and 13 of 17 go the right way. This missed our marks.", "The crystals' ionisation energies in HSE06, one-shot or self-consistent, against 9 from photoemission on oxides and GaN: 7% off on average (our mark is 10%), and 3 are too large in size; the changes between them are 71% off (mark 50%), and 24 of 27 go the right way. This missed our marks.", "A search with twice the effort, from another seed, found a lower form, by over 0.02 J/m², in 3 of 34 films with an ending or moved ions that keep their phase. The largest gain was 0.09 J/m², or 8% of their mean surface energy.", "The records give the forms so found, but a film with no such start may have missed as much.", "With hydrogen on the faces, the levels depend on which of several nearly tied arrangements is lowest. In 33 of our first 94 watered films with several forms, those within 0.1 eV of each other differed by over 0.5 eV in the vacuum's step, and by up to 1.9 eV, or 30% of an ionisation energy.", "In PBEsol, Quantum ESPRESSO's energies for each area differ from VASP's by 1.1% on average, in 82 of our bare films.", "On average over the 319 of our bare ZrO2 films that had both, one-shot HSE06 differs from self-consistent HSE06 by 0.2% in the energy for each area, +0.05 eV (+0.6%) in the ionisation energy and +0.12 eV (+2.4%) in the gap."], "doubts": ["Some of these results are doubtful; see the notes after them."], "thickness_at_the_crystal's_density_nm": 1.58, "r²SCAN+rVV10_phase": "Of the 42 bonds that its middle has as cut, it has broken 0, and it has made 0 new. As vectors they lie 0.11 Å from the crystal's. The coordination there is 6.5. So it keeps its phase.", "energies": {"about": "The film's energy over that of its crystal and the gases, for the area of its two faces, so it's their mean. The cell takes up 4 NH3, as free molecules at 0 K.", "surface_energy_J_per_m2": {"r²SCAN+rVV10": 0.523, "r²SCAN": 0.482, "PBEsol": 0.41, "LDA": 0.206, "one-shot HSE06": 0.564, "HSE06": 0.561, "spread_as_percent_of_the_main_value": 68}, "the_compound's_usual_phase": "monoclinic (P2₁/c)", "the_film's_energy_over_that_phase's_crystal_and_the_gases_meV_per_cation": {"r²SCAN+rVV10": 174.7, "r²SCAN": 179.0, "PBEsol": 162.0, "LDA": 95.2, "one-shot HSE06": 213.3, "HSE06": 212.8}, "its_own_crystal's_part_of_that_meV_per_cation": {"r²SCAN+rVV10": 34.8, "r²SCAN": 50.0, "PBEsol": 52.3, "LDA": 40.1, "one-shot HSE06": 62.4, "HSE06": 62.7}, "coverage": "7.77 × (NH3 taken up) per nm²", "energy_of_the_change_from_the_bare_film_eV": {"for": "each (NH3 taken up)", "r²SCAN+rVV10": -0.999, "r²SCAN": -0.822, "PBEsol": -0.841, "LDA": -1.23, "one-shot HSE06": -0.65, "HSE06": -0.653, "methods_agree_on_the_sign": "yes"}}, "r²SCAN+rVV10_stress": {"about": "The film's stress beyond its crystal's, as the mean of its two faces. It's positive where a face would shrink, and x is along the cell's first axis.", "surface_stress_N_per_m": {"xx": -0.21, "yy": -1.31, "xy": -2.59}}, "r²SCAN+rVV10_polarisation": {"cations'_mean_shift_against_the_anions_along_x_y_and_the_normal_A": {"in_the_crystal": [0.0, -0.289, 0.0], "in_the_film's_middle": [0.006, -0.244, 0.0]}, "about_that_shift": "The film's is the crystal's, plus the mean change in each middle cation's offset from the centre of the 8 anions that are its nearest in the unstrained crystal.", "that_shift_in_the_middle_along_the_crystal's_as_percent_of_it": 84}, "levels_eV": {"the_top's_vacuum_over_the_bottom's": {"r²SCAN+rVV10": 0.0, "r²SCAN": 0.0, "PBEsol": 0.0, "LDA": 0.0, "HSE06": 0.0}, "about_the_edges": "Against the vacuum beside each face. The film's own edges are its last filled and first empty levels, wherever in the film they lie. The crystal's edges are those of the bulk, placed by the mean potential at the middle layers' cations, so they leave out surface states and confinement.", "the_film's_own_edges": {"r²SCAN+rVV10": {"top": {"ionisation_energy": 4.46, "electron_affinity": 0.49}, "bottom": {"ionisation_energy": 4.46, "electron_affinity": 0.49}, "gap": 3.97}, "one-shot HSE06": {"top": {"ionisation_energy": 5.21, "electron_affinity": 0.61}, "bottom": {"ionisation_energy": 5.21, "electron_affinity": 0.61}, "gap": 4.6}, "HSE06": {"top": {"ionisation_energy": 5.13, "electron_affinity": 0.61}, "bottom": {"ionisation_energy": 5.13, "electron_affinity": 0.62}, "gap": 4.51}}, "the_crystal's_edges": {"r²SCAN+rVV10": {"top": {"ionisation_energy": 4.31, "electron_affinity": -0.07}, "bottom": {"ionisation_energy": 4.31, "electron_affinity": -0.07}, "gap": 4.38}, "one-shot HSE06": {"top": {"ionisation_energy": 5.06, "electron_affinity": -0.55}, "bottom": {"ionisation_energy": 5.06, "electron_affinity": -0.55}, "gap": 5.61}, "HSE06": {"top": {"ionisation_energy": 4.99, "electron_affinity": -0.52}, "bottom": {"ionisation_energy": 4.99, "electron_affinity": -0.51}, "gap": 5.51}}, "change_in_the_crystal's_ionisation_energy_from_the_bare_film_as_the_faces'_mean": {"r²SCAN+rVV10": -3.47, "one-shot HSE06": -3.47, "HSE06": -3.55, "methods_agree_on_the_sign": "yes"}}, "r²SCAN+rVV10_structure": {"about": "Coordinations are Hoppe's effective ones, with their weighted bond lengths. An anion's charge is Bader's, with its hydrogens'. A face's anions are those down to 1.2 Å under its outer layer of cations.", "space_group_within_0.05_A": "Pc", "its_cut_leaves_two_like_faces": true, "the_crystal": {"coordination": 6.8, "bond_A": 2.148, "bader_charge_e": 2.68, "anions": ["4 O on 3 cations at 2.12 Å, -1.33 e", "4 O on 4 cations at 2.19 Å, -1.35 e"]}, "layers_of_cations_from_the_top": {"coordination": [5.4, 6.1, 6.5, 6.5, 6.1, 5.4], "bond_A": [2.096, 2.121, 2.136, 2.136, 2.121, 2.096], "bader_charge_e": [2.63, 2.67, 2.68, 2.68, 2.67, 2.63]}, "spacings_between_them_A": [2.711, 2.662, 2.652, 2.662, 2.71], "their_changes_from_the_crystal's_percent": [2.8, 1.0, 0.6, 1.0, 2.8], "each_face's_anions_and_any_foreign_ones_inside": {"top": ["2 NH3 on 1 cation at 2.49 Å, +0.01 e", "2 O on 2 cations at 2.05 Å, -1.31 e", "1 O on 3 cations at 2.12 Å, -1.33 e", "1 O on 4 cations at 2.26 Å, -1.36 e"], "bottom": ["2 NH3 on 1 cation at 2.49 Å, +0.01 e", "2 O on 2 cations at 2.05 Å, -1.31 e", "1 O on 3 cations at 2.12 Å, -1.33 e", "1 O on 4 cations at 2.26 Å, -1.36 e"]}, "cell_A": [[5.062, 0.0, 0.0], [0.0, 5.085, 0.0], [0.0, 0.0, 33.6]], "fractional_positions": {"H": "0.0731 0.1265 0.7923; 0.4364 0.3826 0.7882; 0.4478 0.6722 0.7643; 0.0652 0.8619 0.7632; 0.8210 0.0704 0.7616; 0.6925 0.4632 0.7598; 0.6927 0.9623 0.2402; 0.8210 0.5697 0.2384; 0.0653 0.3613 0.2368; 0.4479 0.1711 0.2356; 0.4368 0.8813 0.2117; 0.0731 0.6258 0.2077", "N": "0.0223 0.0582 0.7650; 0.4911 0.4760 0.7629; 0.4913 0.9749 0.2370; 0.0223 0.5575 0.2350", "O": "0.5130 0.9802 0.7297; 0.9952 0.5548 0.7244; 0.9656 0.0889 0.6756; 0.4703 0.4957 0.6686; 0.4856 0.0006 0.6507; 0.9434 0.5983 0.6403; 0.0576 0.1032 0.5960; 0.5292 0.5108 0.5851; 0.5301 0.0126 0.5735; 0.0606 0.6076 0.5613; 0.9387 0.1091 0.5174; 0.4683 0.5133 0.5050; 0.4683 0.0133 0.4950; 0.9387 0.6090 0.4826; 0.0605 0.1073 0.4386; 0.5299 0.5123 0.4264; 0.5291 0.0104 0.4148; 0.0574 0.6029 0.4039; 0.9434 0.0977 0.3597; 0.4854 0.5000 0.3492; 0.4705 0.9951 0.3313; 0.9655 0.5883 0.3244; 0.9953 0.0541 0.2756; 0.5130 0.4793 0.2702", "Zr": "0.2590 0.2557 0.7071; 0.7431 0.7677 0.6916; 0.7372 0.2590 0.6231; 0.2619 0.7638 0.6142; 0.2644 0.2613 0.5438; 0.7359 0.7624 0.5351; 0.7359 0.2623 0.4649; 0.2644 0.7612 0.4561; 0.2617 0.2635 0.3858; 0.7370 0.7585 0.3768; 0.7432 0.2670 0.3084; 0.2592 0.7549 0.2929"}}, "notes_on_the_results": {"doubts": ["The first empty level of the film lies so near the vacuum's that it may be a state of the vacuum.", "The bare film that its change counts from is only metastable, 0.03 J/m² over one that has left the phase, in r²SCAN+rVV10."]}, "run_times": ["a crystal's r²SCAN+rVV10 relaxation in VASP, with steps from PET-MAD, 2 runs (12 atoms): 274 to 1,361 s each on 16 vCPUs (AMD EPYC).", "a search of the faces with the learned potential PET-MAD, 5 runs (36 to 52 atoms): 157 to 385 s each on 16 vCPUs (AMD EPYC, Intel Xeon).", "a film's r²SCAN+rVV10 relaxation in VASP, with steps from PET-MAD, 5 runs (36 to 52 atoms): 491 to 1,897 s each on 16 vCPUs (AMD EPYC, Intel Xeon).", "relaxations with the learned potential PET-MAD, 4 runs (36 to 52 atoms): 32 to 49 s each on 8 vCPUs (AMD EPYC, Intel Xeon).", "a film's single points in VASP, in r²SCAN+rVV10, r²SCAN, PBEsol and the LDA, with Bader's charges by critic2, 2 runs (36 to 52 atoms): 513 to 1,054 s each on 16 vCPUs (Intel Xeon).", "a film's one-shot HSE06 single point in VASP, after one in r²SCAN+rVV10, 2 runs (36 to 52 atoms): 331 to 515 s each on 16 vCPUs (AMD EPYC).", "a film's HSE06 single point in VASP, after one in r²SCAN+rVV10, 2 runs (36 to 52 atoms): 2,186 to 4,125 s each on 32 vCPUs (Intel Xeon).", "a crystal's single points in VASP, in r²SCAN+rVV10, r²SCAN, PBEsol and the LDA, with Bader's charges by critic2 (12 atoms): 202 s on 8 vCPUs (AMD EPYC).", "a crystal's one-shot HSE06 single point in VASP, after one in r²SCAN+rVV10, 3 runs (12 atoms): 118 to 197 s each on 8 vCPUs (AMD EPYC).", "a crystal's HSE06 single point in VASP, after one in r²SCAN+rVV10 (12 atoms): 620 s on 16 vCPUs (AMD EPYC).", "a crystal's single points in VASP, in r²SCAN+rVV10, r²SCAN, PBEsol and the LDA, with Bader's charges by critic2, 2 runs (12 atoms): 179 to 240 s each on 16 vCPUs (AMD EPYC).", "a crystal's HSE06 single point in VASP, after one in r²SCAN+rVV10, 2 runs (12 atoms): 1,148 to 1,197 s each on 32 vCPUs (AMD EPYC).", "a molecule's r²SCAN+rVV10 relaxation in VASP, and its single points in the other functionals (4 atoms): 344 s on 16 vCPUs (Intel Xeon)."]}